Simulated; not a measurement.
{"material": "amorphous In₂O₃", "defect": "In vacancy", "method": "These results are calculated by density functional theory, in the hybrid HSE06 unless a key names another functional. The film is modelled by 6 periodic cells, with no surface, which were chosen from 8 for a low energy and a wide gap. First the learned potential PET-MAD-S 1.6 quenched them from the melt at about 60 K/ps, with springs to keep hot anions from pairing. r²SCAN then aged each by keeping whichever of over 100 local disturbances lowered it, and r²SCAN+rVV10 relaxed it to zero stress. Plain r²SCAN then relaxed its atoms once more. Each site is a random In atom of a cell. The film only relaxes about the defect, and isn't melted or annealed with it. The search can move the defect by a bond or more, and to another place at each charge. Our plane-wave PAW DFT code relaxed each charge at fixed volume and spin, first in r²SCAN (500 eV) from distorted starts and from the neighbouring charges' structures, and then in HSE06 (450 eV) from the best of those, at the k-point (¼, ¼, ¼), with Γ too for the band edges. Spin–orbit coupling and zero-point motion are left out. Charged cells have Kumagai and Oba's correction, and vertical levels that of Gake et al., both in our own code, with the film's dielectric constants from perturbation theory in r²SCAN, at Γ in one to three of its cells.", "known_error": "In our tests, mostly on vacancies, H and main-group guests in oxides and nitrides, a site's thermodynamic level in HSE06 moved by 0.05 eV in VASP at the same structures (root mean square), by 0.2 in a cell four times as large, and by 0.2 with 60% more starts, which moved a mean of six sites by 0.1. Most hardly moved, and a few by 1 eV or more. Those starts moved HSE06's vertical levels by 0.4 eV, and formation energies in both HSE06 and r²SCAN by 0.2, apart from two sites in Si₃N₄. Where we compared them, HSE06's gaps of such cells lay from about 1.5 eV under measured ones (SiO₂ and AlN) to about 1 over (Nb₂O₅), so whether a level near an edge is in a real film's gap isn't settled.", "check_against_measurements": "In HSE06, eleven vertical levels in amorphous oxides were 0.9 eV from measured absorption, photoemission and detrapping energies (root mean square), which misses our bar of 0.6, though an absorption also has the attraction that these leave out. The error in a change was 1.2 eV, against 2.1 for predicting none. HSE06's thermodynamic levels in two silicate glasses failed against redox potentials in melts: under 80% of pairs were in order, and changes were worse than predicting none. A melt compensates each charge and these cells don't, and the errors follow the defect's charge, by about 1 eV for each unit.", "definitions": "A level is the Fermi level at which two relaxed charges are equal in energy, whatever barrier lies between them. A vertical level keeps the atoms of its first charge, and has no attraction between electron and hole. Each method's edges are its own highest filled and lowest empty levels of the same cell with nothing added. They can be tail states, and they and the film's own traps can lie on the miscoordinated atoms that a fast quench leaves. U is the level at which a charge gains an electron less that at which it loses one. It is given only at sites where every carrier is on or beside the defect, so its mean needn't be the difference of the mean levels. A carrier counts as spread if under about half of it lies in a sphere of 15 atoms' volume. So small a cell can't hold a shallow, hydrogen-like state. A state with no unpaired electron is spin-restricted. Each method has its own state of each charge, which is the lowest that it found, except that one with a spread carrier has to be 0.7 eV lower to count, and one with a carrier trapped elsewhere 0.5 eV. Charges that weren't tried can be lower, as the film itself can trap further carriers. A bond is any contact within 0.45 Å of the covalent radii's sum that no third atom bridges at over 80°. Formation energies have the Fermi level at the method's own valence edge, and exchange atoms with tetragonal In. They leave out what the glass itself gained, where undoing the defect shows a gain. An atom's spin or share is that in its Voronoi cell.", "charges_tried": ["−1", "−2", "−3"], "site": "1 of 6", "place_angstrom": [4.2, 5.75, 4.13], "bonds_of_the_In_that_was_there_in_r2scan": "O at 2.14, O at 2.15, O at 2.15, O at 2.17, O at 2.21, O at 2.23 Å", "the_host_cells_atoms_by_number_of_bonds_in_r2scan": {"In": {"5": 13, "6": 28, "7": 1}, "O": {"3": 12, "4": 51}}, "structure_before_relaxing_made_from_the_r2scan_host": {"lattice_angstrom": [[11.032, 0.12, -0.12], [0.121, 11.403, -0.137], [-0.122, -0.139, 10.785]], "positions_angstrom": {"In1": [1.84, 6.7, 9.29], "In2": [9.65, 4.87, 6.31], "In3": [7.88, 2.33, 7.94], "In4": [6.54, 10.0, 7.52], "In5": [6.27, 4.1, 5.9], "In6": [9.14, 10.82, 5.7], "In7": [10.49, 5.0, 2.98], "In8": [1.48, 9.78, 8.03], "In9": [4.71, 3.44, 9.56], "In10": [9.07, 2.32, 4.21], "In11": [7.63, 8.54, 10.56], "In12": [1.3, 7.07, 5.53], "In13": [3.9, 9.38, 10.35], "In14": [7.4, 5.58, 8.67], "In15": [5.98, 8.79, 2.44], "In16": [9.4, 11.39, 9.0], "In17": [10.43, 6.89, 0.0], "In18": [6.09, 0.4, -0.04], "In19": [8.51, 10.86, 2.52], "In20": [5.63, 0.68, 4.68], "In21": [3.38, 11.33, 2.55], "In22": [8.11, 2.72, 0.98], "In23": [0.84, 10.87, 4.02], "In24": [10.73, 3.53, 9.24], "In25": [0.56, 1.65, 6.93], "In26": [2.47, 4.25, 6.71], "In27": [9.64, 7.98, 3.02], "In28": [0.61, 9.61, 0.47], "In29": [5.18, 3.11, 2.17], "In30": [4.46, 6.92, 7.6], "In31": [0.08, 1.75, 1.26], "In32": [7.37, 5.61, 2.56], "In33": [3.83, 9.44, 5.34], "In34": [2.07, 2.82, 3.87], "In35": [2.38, 7.63, 2.38], "In36": [2.73, 0.99, 10.05], "In37": [7.23, 7.51, 5.22], "In38": [3.84, 1.33, 7.13], "In39": [9.63, 8.28, 7.76], "In40": [2.28, 4.39, 0.65], "In41": [5.04, 6.34, 0.45], "O42": [11.32, 8.32, 9.04], "O43": [1.25, 2.34, 10.48], "O44": [8.19, 3.18, 5.94], "O45": [7.68, 1.35, 9.94], "O46": [2.03, 0.44, 7.96], "O47": [2.35, 4.81, 4.66], "O48": [10.49, 6.82, 6.45], "O49": [4.59, 5.3, 6.25], "O50": [3.22, 8.25, 8.75], "O51": [1.77, 9.74, 2.3], "O52": [2.76, 11.08, 4.61], "O53": [3.21, 3.07, 8.21], "O54": [5.43, 2.2, 6.05], "O55": [7.74, 0.29, 7.35], "O56": [4.25, 8.27, 1.21], "O57": [9.4, 1.28, 2.34], "O58": [3.17, 7.62, 4.33], "O59": [4.07, -0.02, 0.77], "O60": [2.27, 2.23, 5.83], "O61": [5.77, 9.8, 9.49], "O62": [5.76, 6.7, 9.25], "O63": [0.51, 6.91, 3.53], "O64": [2.31, 6.27, 7.27], "O65": [6.32, 3.76, 8.32], "O66": [4.71, 1.2, 9.24], "O67": [3.56, 5.47, -0.8], "O68": [9.75, 8.83, 0.98], "O69": [7.11, 10.25, 1.09], "O70": [8.75, 7.01, 9.4], "O71": [9.45, 6.16, 1.63], "O72": [8.15, 9.0, 6.35], "O73": [1.39, 7.55, 0.58], "O74": [6.29, 4.51, 0.84], "O75": [9.89, 3.36, 0.29], "O76": [3.86, 2.96, 0.55], "O77": [7.71, 0.51, 4.41], "O78": [5.44, 8.33, 6.4], "O79": [8.49, 3.82, 2.78], "O80": [10.48, 10.32, 7.35], "O81": [6.51, 1.6, 1.68], "O82": [0.45, 3.77, 7.38], "O83": [7.8, 9.0, 3.48], "O84": [1.85, 9.01, 6.16], "O85": [5.81, 4.33, 3.77], "O86": [10.61, 3.81, 4.65], "O87": [10.48, 0.92, 5.24], "O88": [7.49, 5.86, 6.55], "O89": [0.61, 5.17, 10.15], "O90": [10.02, 1.73, 8.23], "O91": [4.06, 1.83, 3.42], "O92": [5.01, 10.98, 6.34], "O93": [8.71, 6.36, 4.12], "O94": [8.34, 9.6, 8.96], "O95": [6.86, 7.3, 1.11], "O96": [2.03, 10.34, 10.03], "O97": [5.9, 6.99, 3.65], "O98": [10.11, 9.96, 3.85], "O99": [1.35, 1.07, 2.79], "O100": [1.04, 3.75, 2.24], "O101": [5.05, 10.3, 3.54], "O102": [3.52, 5.69, 2.01], "O103": [8.98, 4.29, 8.34], "O104": [10.66, 11.5, -0.05]}}, "gap_in_hse06_ev": 2.2, "gap_in_r2scan_ev": 1.18, "levels": [{"charges": "−1/−2", "above_valence_edge_in_hse06_ev": 2.5, "below_conduction_edge_in_hse06_ev": -0.3, "above_valence_edge_in_r2scan_ev": 1.46, "notes_on_hse06": ["Here it lies above the conduction edge, so charge −2 is at best metastable."]}, {"charges": "−2/−3", "above_valence_edge_in_hse06_ev": 1.5, "below_conduction_edge_in_hse06_ev": 0.7, "above_valence_edge_in_r2scan_ev": 0.84}, {"charges": "−1/−3", "above_valence_edge_in_hse06_ev": 2.0, "below_conduction_edge_in_hse06_ev": 0.2, "above_valence_edge_in_r2scan_ev": 1.15}], "vertical_levels": [{"from_charge": "−2", "to_charge": "−1", "above_valence_edge_in_hse06_ev": 0.43, "below_conduction_edge_in_hse06_ev": 1.77}, {"from_charge": "−2", "to_charge": "−3", "above_valence_edge_in_hse06_ev": 2.99, "below_conduction_edge_in_hse06_ev": -0.79, "notes_on_hse06": ["Here it lies within the conduction band."]}], "u_by_charge_in_hse06_ev": {"−2": -1.0}, "states_in_hse06": [{"charge": "−1", "unpaired_electrons": 0, "carriers": "on or beside the defect", "lowest_of_the_charges_tried_at_fermi_levels": "below 2.00 eV", "formation_energy_in_r2scan_ev": 8.23, "correction_included_in_hse06_ev": 0.38, "new_bonds_between_anions": ["O58–O97 at 1.45 Å"], "other_minima": [{"uncorrected_energy_over_this_in_hse06_ev": 0.48, "unpaired_electrons": 0}, {"uncorrected_energy_over_this_in_hse06_ev": 1.13, "unpaired_electrons": 2}], "unpaired_electrons_tried_in_either_method": [0, 2], "starts": {"HSE06": 3, "r²SCAN": 17}, "largest_force_ev_per_angstrom": 0.011, "relaxed_positions_of_atoms_that_moved_over_0.15_angstrom": {"In5": [6.15, 4.21, 5.73], "In8": [1.48, 9.64, 7.95], "In11": [7.33, 8.43, 10.39], "In12": [1.26, 6.8, 5.58], "In15": [5.96, 8.96, 2.37], "In29": [5.16, 3.31, 2.18], "In32": [7.47, 5.53, 2.45], "In34": [2.14, 2.99, 3.92], "In35": [2.51, 7.52, 2.4], "In37": [7.05, 7.57, 5.24], "O46": [2.02, 0.31, 7.84], "O47": [2.1, 4.92, 4.87], "O49": [4.59, 5.0, 6.86], "O53": [3.04, 2.87, 8.3], "O58": [3.91, 7.76, 4.12], "O62": [5.89, 6.86, 9.35], "O65": [6.45, 3.67, 8.62], "O67": [3.66, 5.51, -0.94], "O68": [9.85, 8.89, 1.12], "O79": [8.64, 3.78, 2.69], "O84": [1.96, 8.78, 6.06], "O85": [6.03, 4.47, 3.68], "O91": [4.03, 2.0, 3.39], "O93": [8.43, 6.5, 4.06], "O97": [5.28, 7.46, 3.78], "O101": [5.08, 10.51, 3.48], "O102": [3.43, 5.69, 1.81]}}, {"charge": "−2", "unpaired_electrons": 1, "carriers": "on or beside the defect", "formation_energy_in_r2scan_ev": 9.69, "correction_included_in_hse06_ev": 0.96, "atoms_with_most_spin": [{"atom": "O47", "spin": 0.91, "from_where_the_vacancy_was_made_angstrom": 2.4, "bonds": "In at 2.20, In at 2.28, In at 2.52 Å"}], "other_minima": [{"uncorrected_energy_over_this_in_hse06_ev": 0.13, "unpaired_electrons": 1}], "unpaired_electrons_tried_in_either_method": [1], "starts": {"HSE06": 3, "r²SCAN": 14}, "largest_force_ev_per_angstrom": 0.045, "relaxed_positions_of_atoms_that_moved_over_0.15_angstrom": {"In5": [6.13, 4.15, 5.76], "In11": [7.31, 8.46, 10.35], "In17": [10.43, 7.05, 0.05], "In19": [8.63, 10.76, 2.4], "In28": [0.72, 9.66, 0.6], "In35": [2.53, 7.46, 2.45], "O47": [2.04, 4.83, 4.77], "O49": [4.53, 5.01, 6.74], "O53": [3.09, 2.9, 8.29], "O62": [5.87, 6.81, 9.28], "O65": [6.45, 3.7, 8.57], "O67": [3.65, 5.48, -0.94], "O68": [9.9, 8.96, 1.17], "O79": [8.64, 3.83, 2.73], "O85": [6.05, 4.21, 3.73], "O98": [10.21, 9.93, 3.97], "O102": [3.47, 5.61, 1.82]}}, {"charge": "−3", "unpaired_electrons": 0, "lowest_of_the_charges_tried_at_fermi_levels": "above 2.00 eV", "formation_energy_in_r2scan_ev": 10.53, "correction_included_in_hse06_ev": 1.76, "unpaired_electrons_tried_in_either_method": [0], "starts": {"HSE06": 2, "r²SCAN": 9}, "largest_force_ev_per_angstrom": 0.007, "relaxed_positions_of_atoms_that_moved_over_0.15_angstrom": {"In3": [7.81, 2.27, 7.78], "In5": [6.12, 4.16, 5.77], "In7": [10.36, 5.05, 2.91], "In9": [4.64, 3.53, 9.39], "In11": [7.29, 8.48, 10.36], "In12": [1.46, 6.96, 5.51], "In13": [3.87, 9.44, 10.48], "In17": [10.42, 7.08, 0.05], "In19": [8.66, 10.72, 2.36], "In20": [5.78, 0.65, 4.8], "In21": [3.45, 11.43, 2.68], "In22": [7.82, 3.14, 0.45], "In23": [0.74, 11.13, 3.81], "In26": [2.54, 4.26, 6.86], "In28": [0.67, 9.72, 0.55], "In32": [7.3, 5.57, 2.71], "In34": [1.68, 3.14, 4.04], "In35": [2.47, 7.45, 2.45], "O45": [7.67, 1.22, 9.75], "O47": [2.16, 4.95, 4.94], "O49": [4.71, 4.86, 7.16], "O50": [3.28, 8.2, 8.96], "O51": [1.81, 9.98, 2.27], "O53": [3.01, 2.9, 8.35], "O54": [5.63, 2.18, 6.36], "O55": [7.73, 0.21, 7.16], "O57": [9.84, 0.95, 2.59], "O62": [5.9, 6.83, 9.32], "O65": [6.67, 3.65, 9.17], "O68": [9.86, 9.03, 1.19], "O71": [9.37, 6.31, 1.62], "O74": [6.3, 4.65, 1.02], "O75": [9.79, 3.31, 0.14], "O77": [7.77, 0.49, 4.26], "O79": [8.59, 3.75, 2.59], "O81": [6.6, 1.81, 1.42], "O84": [2.0, 8.85, 6.39], "O85": [6.01, 4.19, 3.77], "O88": [7.32, 5.82, 6.56], "O91": [4.44, 1.68, 3.54], "O93": [8.79, 6.24, 4.21], "O98": [10.25, 9.88, 4.02], "O99": [1.52, 1.38, 2.8], "O100": [0.91, 3.89, 2.17], "O102": [3.42, 5.65, 1.82], "O103": [9.01, 4.35, 8.18]}}]}